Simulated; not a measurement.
{"formula": "MgCrF6", "space_group": "R-3", "property": "orbital make-up of the electronic states", "method": {"name": "r²SCAN+U (U = 1 eV on Cr), with Löwdin's projections of the states", "program": "our DFT code", "known_error": "In our tests on eleven compounds of Cr to Ni, VASP's U, which acts on other orbitals than our DFT code's, gave the d states 1 to 9 points more of the valence edge, in one made the lowest empty state another band's, and moved the d states' centre up by up to 0.4 eV and the anion's p down by up to 0.6 in the five where those were compared, while another choice of orbitals often changes a share by 10 to 60% of itself."}, "notes": ["Our DFT code projects the states on free atoms' orbitals, made orthogonal by Löwdin's method, and our own script averages over energy, so counts and shares are approximate.", "A shell's centre is the mean energy of the middle 80% of its filled states, over all its element's atoms, and its marks are the means around their 10% and 90% points. Its count includes its share of the bonds, so a formally empty shell has one too.", "What a shell has below the lowest energy that is counted, as in the 2s bands of N, O and F, is left out, so its count can be short.", "Energies are from the valence-band top, and states are counted down to −12 eV. A shell may have gaps between its marks, so its centre is a mean and needn't be a level. Weight in a distant band can pull a mark far out, and the centre too.", "The U lowers the filled states of the shell that it acts on and raises the empty ones, so these figures depend on its size.", "The shares of the highest filled and the lowest empty state are means over any states that are degenerate with them. Those within 0.3 eV can differ, since a flatter band nearby can outweigh that state.", "The rest of the states lies in shells that aren't named, such as most elements' outer s, or in no orbital, as between the atoms. Most metals' empty p shells aren't projected on, so their neighbours' counts and shares take in part of that weight.", "The remaining notes are on the crystal's structure and ground state.", "In our tests on five chlorides and bromides, the gap in r²SCAN with a U was up to 1.5 eV too narrow. We have tested no fluoride, whose gap may be several eV too narrow.", "r²SCAN+U can choose the wrong magnetic order, or give one to a crystal that really has none."], "caution": "The crystal's structure or ground state is in some doubt; see the notes after the results.", "values": {"filled_shells": {"Cr 3d": {"electrons_per_atom": 3.6, "centre_eV": -3.32, "lower_mark_eV": -5.3, "upper_mark_eV": -0.1}, "F 2p": {"electrons_per_atom": 5.6, "centre_eV": -3.04, "lower_mark_eV": -5.0, "upper_mark_eV": -1.7}}, "shares_within_0.3_eV_of_the_valence_band_top_percent": {"Cr 3d": 53, "F 2p": 42, "the rest": 4}, "shares_within_0.3_eV_of_the_conduction_band_bottom_percent": {"Cr 3d": 68, "F 2p": 27, "the rest": 4}, "shares_of_the_highest_filled_state_percent": {"Cr 3d": 52, "F 2p": 45, "the rest": 3}, "shares_of_the_lowest_empty_state_percent": {"Cr 3d": 71, "F 2p": 24, "the rest": 5}, "other_spins_edge_below_the_valence_band_top_eV": 1.57, "other_spins_edge_above_the_conduction_band_bottom_eV": 1.59, "top_and_bottom_have_opposite_spins": false}, "structure": {"cell": {"a": 5.018, "c": 13.209}, "sites": [["Mg", "3a", 0, 0, 0], ["Cr", "3b", 0, 0, 0.5], ["F", "18f", 0.0164, 0.3966, 0.2468]], "relaxed_in": "r²SCAN+U (U = 1 eV on Cr)", "starting_structure": "a measured one from the Crystallography Open Database"}, "ground_state": {"method": "r²SCAN+U", "program": "our DFT code", "energy_above_hull_meV_per_atom": 0, "magnetic_order": "ferromagnetic"}, "notes_on_the_results": {"notes": ["The remaining notes are on the crystal's structure and ground state.", "The electrons with a U may settle in several states, and this is the lowest that a search found in this cell."]}, "run_times": {"this_property": ["Our DFT code, r²SCAN+U single point with density of states (8 atoms, 6×6×6 k-mesh, 14×14×14 k-mesh for the density of states, spin-polarised): 15 s on 16 vCPUs (AMD EPYC)."]}}